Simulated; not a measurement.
{"formula": "FeB4", "space_group": "Pnnm", "property": "shifts of the vibrations at Γ with pressure", "method": {"name": "harmonic modes at Γ, from force constants by displacements in r²SCAN, in cells with 2% less and more volume, with the shape and atoms relaxed, in the same magnetic order", "program": "The DFT code, with our own scripts for the modes and their slopes", "known_error": "In our only test on a metal, Sb, the slope was nearly twice the measured one, while in 14 insulators without moments, half of 62 measured slopes, all under 10 cm⁻¹ per GPa, were met within 0.4."}, "notes": ["A Grüneisen parameter is −d ln ν/d ln V, and a slope is that times the frequency over the bulk modulus, both at zero pressure and 0 K.", "In our tests, two codes' Grüneisen parameters differed by up to 0.15 for lines above 170 cm⁻¹, and mostly by up to 0.4 for those from 90 to 150, and none under 90 was compared.", "The k-points can move a metal's low modes far: in our tests a denser mesh raised one by half in one metal, and made a large imaginary one real in another.", "The remaining notes are on the crystal's structure and ground state.", "The measured crystal that matches it was made under high pressure, and may be only metastable at normal pressure.", "r²SCAN puts the magnetic metals Cr, Fe and Co too low in energy beside many of their compounds, so one that has been made can seem unstable, most of all where that element is among its competing phases."], "caution": "Some of these results are doubtful; see the notes after them.", "structure": {"cell": {"a": 4.516, "b": 5.251, "c": 2.997}, "sites": [["Fe", "2a", 0, 0, 0], ["B", "4g", 0.1618, 0.3731, 0], ["B", "4g", 0.2478, 0.6874, 0]], "relaxed_in": "r²SCAN", "starting_structure": "a measured one from the Crystallography Open Database"}, "values": {"highest_mode_slope_cm-1_per_GPa": 3.8, "highest_mode_gruneisen_parameter": 1.09, "least_gruneisen_parameter_of_modes_from_50_cm-1": 0.63, "modes": [{"frequency_cm-1": 254, "symmetry": "Au", "allowed_in": "neither Raman nor infrared", "gruneisen_parameter": 1.76, "slope_cm-1_per_GPa": 1.6, "kinetic_energy_and_motion": "Fe 98%"}, {"frequency_cm-1": 261, "symmetry": "B2u", "allowed_in": "infrared", "gruneisen_parameter": 1.84, "slope_cm-1_per_GPa": 1.8, "kinetic_energy_and_motion": "Fe 96%"}, {"frequency_cm-1": 355, "symmetry": "B3u", "allowed_in": "infrared", "gruneisen_parameter": 1.49, "slope_cm-1_per_GPa": 1.9, "kinetic_energy_and_motion": "Fe 91%"}, {"frequency_cm-1": 358, "symmetry": "Ag", "allowed_in": "Raman", "gruneisen_parameter": 2.19, "slope_cm-1_per_GPa": 2.9, "kinetic_energy_and_motion": "B 100%"}, {"frequency_cm-1": 373, "symmetry": "B1u", "allowed_in": "infrared", "gruneisen_parameter": 1.87, "slope_cm-1_per_GPa": 2.5, "kinetic_energy_and_motion": "B 57%, Fe 43%"}, {"frequency_cm-1": 373, "symmetry": "B3u", "allowed_in": "infrared", "gruneisen_parameter": 1.91, "slope_cm-1_per_GPa": 2.6, "kinetic_energy_and_motion": "B 56%, Fe 44%"}, {"frequency_cm-1": 422, "symmetry": "B2u", "allowed_in": "infrared", "gruneisen_parameter": 0.63, "slope_cm-1_per_GPa": 1.0, "kinetic_energy_and_motion": "B 72%, Fe 28%"}, {"frequency_cm-1": 426, "symmetry": "B3g", "allowed_in": "Raman", "gruneisen_parameter": 1.05, "slope_cm-1_per_GPa": 1.6, "kinetic_energy_and_motion": "B 100%"}, {"frequency_cm-1": 433, "symmetry": "B2g", "allowed_in": "Raman", "gruneisen_parameter": 1.1, "slope_cm-1_per_GPa": 1.7, "kinetic_energy_and_motion": "B 100%"}, {"frequency_cm-1": 445, "symmetry": "Au", "allowed_in": "neither Raman nor infrared", "gruneisen_parameter": 0.73, "slope_cm-1_per_GPa": 1.2, "kinetic_energy_and_motion": "B 100%"}, {"frequency_cm-1": 520, "symmetry": "Ag", "allowed_in": "Raman", "gruneisen_parameter": 1.26, "slope_cm-1_per_GPa": 2.4, "kinetic_energy_and_motion": "B 100%"}, {"frequency_cm-1": 542, "symmetry": "B2u", "allowed_in": "infrared", "gruneisen_parameter": 1.12, "slope_cm-1_per_GPa": 2.2, "kinetic_energy_and_motion": "B 94%"}, {"frequency_cm-1": 549, "symmetry": "B1g", "allowed_in": "Raman", "gruneisen_parameter": 1.62, "slope_cm-1_per_GPa": 3.2, "kinetic_energy_and_motion": "B 100%; stretches B–B"}, {"frequency_cm-1": 557, "symmetry": "B3u", "allowed_in": "infrared", "gruneisen_parameter": 1.56, "slope_cm-1_per_GPa": 3.2, "kinetic_energy_and_motion": "B 99%; stretches B–B"}, {"frequency_cm-1": 634, "symmetry": "B2u", "allowed_in": "infrared", "gruneisen_parameter": 1.75, "slope_cm-1_per_GPa": 4.0, "kinetic_energy_and_motion": "B 87%"}, {"frequency_cm-1": 653, "symmetry": "B1u", "allowed_in": "infrared", "gruneisen_parameter": 1.7, "slope_cm-1_per_GPa": 4.0, "kinetic_energy_and_motion": "B 100%; stretches B–B"}, {"frequency_cm-1": 654, "symmetry": "Ag", "allowed_in": "Raman", "gruneisen_parameter": 1.47, "slope_cm-1_per_GPa": 3.5, "kinetic_energy_and_motion": "B 100%; stretches B–B"}, {"frequency_cm-1": 683, "symmetry": "Au", "allowed_in": "neither Raman nor infrared", "gruneisen_parameter": 1.72, "slope_cm-1_per_GPa": 4.3, "kinetic_energy_and_motion": "B 98%; stretches B–B"}, {"frequency_cm-1": 688, "symmetry": "B1g", "allowed_in": "Raman", "gruneisen_parameter": 1.29, "slope_cm-1_per_GPa": 3.2, "kinetic_energy_and_motion": "B 100%; stretches B–B"}, {"frequency_cm-1": 699, "symmetry": "B3g", "allowed_in": "Raman", "gruneisen_parameter": 1.47, "slope_cm-1_per_GPa": 3.8, "kinetic_energy_and_motion": "B 100%; stretches B–B"}, {"frequency_cm-1": 717, "symmetry": "B2g", "allowed_in": "Raman", "gruneisen_parameter": 1.56, "slope_cm-1_per_GPa": 4.1, "kinetic_energy_and_motion": "B 100%; stretches B–B"}, {"frequency_cm-1": 721, "symmetry": "B1g", "allowed_in": "Raman", "gruneisen_parameter": 1.38, "slope_cm-1_per_GPa": 3.6, "kinetic_energy_and_motion": "B 100%"}, {"frequency_cm-1": 724, "symmetry": "B3u", "allowed_in": "infrared", "gruneisen_parameter": 1.04, "slope_cm-1_per_GPa": 2.7, "kinetic_energy_and_motion": "B 94%"}, {"frequency_cm-1": 898, "symmetry": "B3u", "allowed_in": "infrared", "gruneisen_parameter": 0.94, "slope_cm-1_per_GPa": 3.1, "kinetic_energy_and_motion": "B 99%; stretches B–B"}, {"frequency_cm-1": 903, "symmetry": "B2u", "allowed_in": "infrared", "gruneisen_parameter": 1.05, "slope_cm-1_per_GPa": 3.5, "kinetic_energy_and_motion": "B 99%; stretches B–B"}, {"frequency_cm-1": 944, "symmetry": "B1g", "allowed_in": "Raman", "gruneisen_parameter": 1.05, "slope_cm-1_per_GPa": 3.6, "kinetic_energy_and_motion": "B 100%; stretches B–B"}, {"frequency_cm-1": 949, "symmetry": "Ag", "allowed_in": "Raman", "gruneisen_parameter": 1.09, "slope_cm-1_per_GPa": 3.8, "kinetic_energy_and_motion": "B 100%; stretches B–B"}], "bulk_modulus_GPa": 275, "percent_change_of_axes_for_1_percent_of_volume": {"a": 0.44, "b": 0.2, "c": 0.36}}, "measured": ["Measured: bulk modulus 252 GPa (orthorhombic Pnnm, 300 K, single crystal X-ray diffraction in diamond anvil cell)."], "ground_state": {"method": "r²SCAN", "program": "dft", "energy_above_hull_meV_per_atom": 14, "magnetic_order": "ferromagnetic", "kind_of_order_is_decided_in_this_method": false}, "notes_on_the_results": {"notes": ["If it's really a metal, free electrons largely hide the infrared lines.", "A separate calculation of its harmonic spectrum, by frozen waves, found no imaginary mode at its own wavevectors.", "The remaining notes are on the crystal's structure and ground state.", "The magnetic order is undecided, since the lowest states are too close to rank with confidence. DFT often gives a metal weak moments that the real one lacks, so this one's may not be real."]}, "run_times": {"this_property": ["r²SCAN relaxation in a fixed cell, 6 runs (10 atoms, 1,232 k-points, spin-polarised): from 15 s (3 steps) to 27 s (4 steps) on 16 vCPUs, summing to 1.9 min.", "r²SCAN finite-difference Γ-point phonons with their ground state, 3 runs (10 atoms, 1,232 k-points, spin-polarised): 6.2 to 6.9 min each on 16 vCPUs (AMD EPYC), summing to 20 min.", "Together these used 5.7 vCPU-hours."]}}